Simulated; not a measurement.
{"formula": "NdRhSn", "space_group": "P-62m", "property": "orbital make-up of the electronic states", "method": {"name": "r²SCAN, with Löwdin's projections of the states", "program": "our DFT code", "known_error": "In our tests on 61 crystals, our DFT code and VASP agreed within 0.05 eV on a centre and 1 point on a share nine times in ten, but another choice of orbitals often changes a share by 10 to 60% of itself, and typically moves a centre by 0.1 eV, or by 0.3 for an early metal's d and 0.7 for a metal's p."}, "notes": ["Our DFT code projects the states on free atoms' orbitals, made orthogonal by Löwdin's method, and our own script averages over energy, so counts and shares are approximate.", "A shell's centre is the mean energy of the middle 80% of its filled states, over all its element's atoms, and its marks are the means around their 10% and 90% points. Its count includes its share of the bonds, so a formally empty shell has one too.", "Energies are from the Fermi level, and states are counted down to −12 eV, or −17 for Nd 5d, Sn 5s and Sn 5p. A shell may have gaps between its marks, so its centre is a mean and needn't be a level. Weight in a distant band can pull a mark far out, and the centre too.", "Densities of states are of both spins, and are converged to about 5%, except beside narrow peaks and in dips. Those at the Fermi level are averaged over about 0.1 eV, so beside a steep edge they take in its tail.", "The rest of the states lies in shells that aren't named, such as most elements' outer s, or in no orbital, as between the atoms. Most metals' empty p shells aren't projected on, so their neighbours' counts and shares take in part of that weight.", "The d shell of Nd is wide enough to take in part of the neighbours' states, so its weight in the filled states and at the Fermi level can be too high.", "These states are calculated without spin–orbit coupling, which would split Sn 5p.", "The remaining notes are on the crystal's structure and ground state.", "Nd is calculated as trivalent, with its 4f electrons held in the core, so their moment and levels are left out. Its PAW file is pslibrary's, regenerated with an added f projector that was set by agreement with VASP.", "The ground state's values with spin–orbit coupling are our DFT code's without it, plus the changes that VASP finds in r²SCAN, since our DFT code can't add it with our PAW files that hold 4f electrons in the core."], "caution": "The crystal's structure or ground state is in some doubt; see the notes after the results.", "values": {"filled_shells": {"Nd 5d": {"electrons_per_atom": 2.2, "centre_eV": -2.26, "lower_mark_eV": -5.6, "upper_mark_eV": -0.3}, "Rh 4d": {"electrons_per_atom": 8.4, "centre_eV": -2.23, "lower_mark_eV": -3.5, "upper_mark_eV": -1.1}, "Sn 5s": {"electrons_per_atom": 1.3, "centre_eV": -7.63, "lower_mark_eV": -9.2, "upper_mark_eV": -4.0}, "Sn 5p": {"electrons_per_atom": 2.7, "centre_eV": -2.67, "lower_mark_eV": -4.9, "upper_mark_eV": -0.4}}, "states_at_the_fermi_level_per_eV_per_atom": 0.79, "mean_states_per_eV_per_atom_in_ranges_from_the_fermi_level": {"−1.5 to 0 eV": 0.69, "−0.3 to 0 eV": 0.66, "0 to 0.3 eV": 0.55, "0 to 1.5 eV": 0.42}, "shares_at_the_fermi_level_percent": {"Nd 5d": 35, "Sn 5p": 31, "Rh 4d": 26, "Sn 5s": 1, "the rest": 7}, "states_at_the_fermi_level_per_eV_per_atom_of_its_element": {"Nd 5d": 0.84, "Rh 4d": 0.61, "Sn 5s": 0.023, "Sn 5p": 0.73}}, "structure": {"cell": {"a": 7.447, "c": 4.165}, "sites": [["Nd", "3f", 0.4136, 0, 0], ["Rh", "1a", 0, 0, 0], ["Rh", "2d", "1/3", "2/3", 0.5], ["Sn", "3g", 0.7513, 0, 0.5]], "relaxed_in": "r²SCAN", "starting_structure": "a calculated one from the Materials Project"}, "ground_state": {"method": "r²SCAN", "program": "our DFT code", "energy_above_hull_meV_per_atom": 0, "magnetic_order_without_4f_moments": "none"}, "notes_on_the_results": {"notes": ["Within 1.5 eV of the Fermi level the density of states, per eV and atom and averaged over about 0.1 eV, is highest (0.88) at −1.40 eV. Within 1.5 eV of the Fermi level it is lowest (0.24) at +1.45 eV.", "The remaining notes are on the crystal's structure and ground state.", "Learned potentials relaxed some other structures of this formula and put them higher, and DFT didn't calculate them, so one may still be lower."]}, "run_times": {"this_property": ["Our DFT code, r²SCAN single point with density of states (9 atoms, 324 k-points, 1,600-point k-mesh for the density of states): 23 s on 16 vCPUs (AMD EPYC)."]}}